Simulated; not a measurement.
{"formula": "Sr2AuNpS5", "space_group": "Cmc2_1", "property": "electric field gradients and quadrupole couplings", "method": {"name": "r²SCAN", "program": "dft", "known_error": "These runs use the DFT code's usual PAW data, as the ground state did."}, "notes": ["The gradients are for atoms at rest. Vzz is the tensor's principal value of largest size. A coupling is the size of eQVzz/h, for the isotope's tabulated quadrupole moment Q (Stone, IAEA, INDC(NDS)-0833, 2021). A site's number counts its element's sites in the structure's order.", "Spin–orbit coupling is left out, which can move the gradients at and beside Au and Np. In our tests it moved some heavy elements' by next to nothing, and Bi's in Bi₂Se₃ by over half.", "The gradients are those of the magnetic state, whose order, uneven filling of the orbitals or slight distortion can give a site a gradient or an asymmetry that the structure's symmetry forbids. Where it makes a site's atoms differ, the largest is given. An NQR line leaves out the hyperfine field of that order, which would split it.", "The remaining notes are on the crystal's structure and ground state.", "A partly filled 5f shell has several states in r²SCAN, and a calculation can end in one that is up to 0.1 eV per atom above the lowest, with another gap and another ranking of the magnetic orders.", "The ground state's moments on neptunium are the spins alone, without the orbital moments that spin–orbit coupling brings. The real moments on neptunium, and their order, may be quite different, or they may vanish.", "r²SCAN puts the filled 5f levels of neptunium too high and the empty ones too low, which can close a gap.", "r²SCAN can give a metal moments that are too large, or that the real one lacks, and can choose the wrong order."], "caution": "Some of these results are doubtful; see the notes after them.", "values": {"sites": {"Sr1": {"Vzz_1e21_V_per_m2": -2.74, "asymmetry": 0.86, "isotope": "87Sr", "quadrupole_coupling_size_MHz": 20.2, "highest_NQR_line_MHz": 3.16}, "Sr2": {"Vzz_1e21_V_per_m2": 2.66, "asymmetry": 0.57, "isotope": "87Sr", "quadrupole_coupling_size_MHz": 19.6, "highest_NQR_line_MHz": 3.19}, "Au": {"Vzz_1e21_V_per_m2": -22.5, "asymmetry": 0.73, "Vzz_axis": "towards a neighbouring S", "isotope": "197Au", "quadrupole_coupling_size_MHz": 297, "highest_NQR_line_MHz": 161}, "Np": {"Vzz_1e21_V_per_m2": null}, "S1": {"Vzz_1e21_V_per_m2": -13.0, "asymmetry": 0.8, "isotope": "33S", "quadrupole_coupling_size_MHz": 21.8, "highest_NQR_line_MHz": 12.0}, "S2": {"Vzz_1e21_V_per_m2": -1.35, "asymmetry": 0.19, "isotope": "33S", "quadrupole_coupling_size_MHz": 2.27, "highest_NQR_line_MHz": 1.14}, "S3": {"Vzz_1e21_V_per_m2": 0.41, "asymmetry": 0.27, "isotope": "33S", "quadrupole_coupling_size_MHz": 0.691, "highest_NQR_line_MHz": 0.349}, "S4": {"Vzz_1e21_V_per_m2": -1.15, "asymmetry": 0.76, "isotope": "33S", "quadrupole_coupling_size_MHz": 1.94, "highest_NQR_line_MHz": 1.06}, "S5": {"Vzz_1e21_V_per_m2": 9.42, "asymmetry": 0.69, "isotope": "33S", "quadrupole_coupling_size_MHz": 15.8, "highest_NQR_line_MHz": 8.5}}}, "structure": {"cell": {"a": 3.962, "b": 17.618, "c": 12.456}, "sites": [["Sr", "4a", 0, 0.1175, 0], ["Sr", "4a", 0, 0.1255, 0.3643], ["Au", "4a", 0, 0.4635, 0.239], ["Np", "4a", 0, 0.1991, 0.6753], ["S", "4a", 0, 0.0461, 0.6325], ["S", "4a", 0, 0.2951, 0.0272], ["S", "4a", 0, 0.3016, 0.3255], ["S", "4a", 0, 0.3493, 0.6795], ["S", "4a", 0, 0.498, 0.9199]], "relaxed_in": "r²SCAN", "starting_structure": "a calculated one from the Alexandria database"}, "ground_state": {"method": "r²SCAN", "program": "dft", "energy_above_hull_meV_per_atom": 77, "magnetic_order": "antiferromagnetic", "kind_of_order_is_decided_in_this_method": null}, "notes_on_the_results": {"notes": ["In 10²¹ V/m², Vzz comes out as +13.4 (asymmetry 0.31) at Np. That isn't given as a value, since the f shell may be partly filled, and this calculation can't be relied on for which of its orbitals are filled.", "By Löwdin's projections in the DFT code, Au's d orbitals hold 9.53 electrons, and dxy + dx²−y² − (dxz + dyz)/2 − dz² is +0.13, with z along the axis of Vzz. These counts move charge from anions to cations, so they compare only between sites with like neighbours, and to about 0.03 electron. A positive imbalance makes Vzz more positive, but uneven p orbitals, which aren't counted, often outweigh it.", "The gradient at Au is less sure than the known error says. Those of linear gold(I) were 11 to 38% too small, and those of square-planar gold(III) up to 1.9 mm/s off, most of all where the measured one is near zero.", "At Sr1, Sr2, S1, S2, S3, S4 and S5, a coarser mesh of k-points may change the gradient by up to a quarter, or by 0.04 × 10²¹ V/m² where it is small.", "Where the asymmetry is near 1, Vzz's sign and axis say little.", "The remaining notes are on the crystal's structure and ground state.", "The magnetic order is undecided, since the states that were compared may fill their orbitals differently.", "We don't give a verdict on whether the magnetic order is decided, which is in doubt."]}, "run_times": {"this_property": ["r²SCAN single point with electric field gradients (18 atoms, 540 k-points, spin-polarised): 7.4 min on 16 vCPUs (Intel Xeon).", "r²SCAN single point with electric field gradients on a coarser k-mesh as a check (18 atoms, 240 k-points, spin-polarised): 4.2 min on 16 vCPUs (Intel Xeon).", "r²SCAN single point (18 atoms, 240 k-points, spin-polarised): 7.7 min on 16 vCPUs (AMD EPYC).", "Together these used 5.2 vCPU-hours."]}}